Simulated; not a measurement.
{"material": "amorphous As₁₁Ge₁₁Se₆₂Te₁₆", "family": "infrared chalcogenide glasses", "design": {"base": "Se", "second": "Te", "second_percent": 16, "third": "Ge", "third_percent": 11, "fourth": "As", "fourth_percent": 11}, "nominal_atomic_percent": {"As": 11.0, "Ge": 11.0, "Se": 62.0, "Te": 16.0}, "method": "One cell of this glass, which learned potentials quenched from the melt and DFT then relaxed. One cell's values scatter about the glass's. The melts were cooled under a load, which was chosen to bring six trial glasses near their measured densities. So fast a quench leaves more disorder than a real glass has, and the composition may really crystallise or unmix. VASP then calculated the cells in r²SCAN+rVV10 at one k-point, without spin. A cell counts as relaxed if no force is over 0.15 eV/Å. A learned potential proposes how the ions follow a strain or a field, and directions in which it slides are pinned. That can leave one cell's modulus a fifth too high. The moduli are Voigt's averages, an upper bound. Neighbours are counted within 0.4 Å of the sum of their covalent radii but not across four-membered rings, and their means are over the atoms. The mean bond length averages each kind of bond's median. The formation energy is from the elements' crystals and molecules, whose runs had their own cutoff and k-meshes, with no correction. The electrons' responses are plain r²SCAN's. The spectrum is of independent electrons on a finer mesh, with the empty bands raised by HSE06's shift. Tauc's line is fitted where α is 100,000 to 400,000 per cm. The index is at 1550 nm, from that spectrum alone. The index leaves out the defects' absorption, below the Tauc gap or under 0.25 eV in r²SCAN. A nearly gapless cell's index can be a fifth from the others'.", "check_against_measurements": {"summary": "Against measurements on chalcogenide films and glasses, this method's mean error, and its root-mean-square error in a change, were: density 3% low and 4% (32 cases, and 1 with no value); Young's modulus 14% low and 20% (32 cases); index 7% high and 11% (18 cases); dielectric constant κ 4% high and 24% (8 cases, and 2 with no value); Tauc gap 22% low and 29% (27 cases). Over amorphous materials of all sorts, they were 1% high and 2% for 50 bond lengths, and 1% high and 13% for 53 coordination numbers. Between like materials the Tauc gap did no better than predicting no change. There were too few cases to judge dielectric constant κ. No formation energy or thermal conductivity was compared.", "properties": {"density": {"bar": "met", "least_change_taken_as_resolved": "10%"}, "Young's modulus": {"bar": "missed, with an error in a change of 20%, against a bar of 13% and 44% for predicting no change", "least_change_taken_as_resolved": "22%"}, "refractive index": {"bar": "missed, with an error in a change of 11%, against a bar of 3.5% and 22% for predicting no change", "least_change_taken_as_resolved": "13%"}, "mean bond length": {"bar": "missed, with an error in a change of 2.7% among films, against a bar of 2% and 22% for predicting no change", "least_change_taken_as_resolved": "4%"}, "mean coordination number": {"bar": "missed, with an error in a change of 13% (15% among films), against a bar of 10% and 69% for predicting no change", "least_change_taken_as_resolved": "17%"}}, "failed": {"Tauc gap, between like materials": "an error in a change of 29%, against a bar of 9% and 24% for predicting no change"}}, "atoms_in_the_cell": {"As": 12, "Ge": 11, "Se": 63, "Te": 16}, "density_g_per_cm3": 4.58, "youngs_modulus_gpa": 17.032, "mean_coordination": 2.333, "mean_bond_length_angstrom": 2.448, "formation_energy_ev_per_atom": -0.048, "static_dielectric_constant": 11.14, "refractive_index": 2.877, "tauc_gap_ev": 1.346, "bulk_modulus_gpa": 13.618, "shear_modulus_gpa": 6.594, "electronic_dielectric_constant": 7.953, "hse06_gap_between_levels_at_gamma_ev": 1.445, "failures": [], "structure_from_the_learned_potential": {"cubic_cell_side_angstrom": 14.847, "positions_angstrom": {"As": [[1.832, 10.604, 0.926], [7.952, 2.851, 3.06], [12.146, 9.677, 5.038], [7.444, 5.523, 5.808], [13.04, 3.402, 3.35], [7.484, 13.37, 8.202], [4.679, 1.027, 12.148], [11.871, 9.255, 11.481], [7.012, 6.44, 13.704], [13.552, 7.254, 13.788], [0.948, 3.322, 13.905], [9.954, 11.708, 2.355]], "Ge": [[12.469, 1.298, 6.256], [14.161, 13.411, 8.173], [12.146, 8.086, 7.959], [0.228, 5.501, 1.27], [4.342, 6.917, 4.553], [6.217, 10.599, 8.933], [12.433, 12.851, 5.006], [3.825, 10.293, 3.826], [2.327, 13.968, 14.368], [4.098, 4.097, 6.93], [4.657, 3.691, 10.425]], "Se": [[4.156, 10.661, 1.508], [7.999, 10.445, 3.047], [2.171, 5.261, 14.744], [0.85, 0.111, 12.676], [10.794, 11.343, 11.649], [13.583, 9.59, 13.162], [7.302, 11.309, 6.945], [6.402, 4.192, 7.577], [13.635, 8.115, 6.098], [8.973, 3.866, 5.044], [11.361, 4.94, 2.461], [3.143, 6.214, 6.474], [4.028, 3.299, 12.668], [13.64, 11.172, 3.845], [8.306, 0.387, 12.468], [8.563, 4.459, 1.255], [3.785, 12.298, 5.083], [5.781, 12.751, 9.831], [6.509, 4.355, 0.007], [1.252, 13.182, 6.838], [11.481, 8.487, 3.05], [1.825, 8.993, 4.131], [12.536, 0.437, 0.392], [11.231, 3.48, 12.192], [1.277, 10.858, 7.055], [6.022, 5.402, 3.844], [0.201, 4.758, 3.534], [12.688, 3.619, 5.717], [6.02, 1.724, 10.226], [6.171, 0.131, 6.898], [1.539, 13.946, 10.703], [2.746, 7.258, 2.819], [10.222, 0.627, 6.463], [0.237, 5.799, 10.83], [10.663, 6.5, 4.082], [10.089, 12.752, 4.527], [1.112, 12.886, 1.247], [10.051, 9.005, 7.239], [3.952, 12.572, 13.379], [10.338, 14.442, 10.087], [0.384, 3.514, 11.553], [14.374, 7.754, 1.14], [13.49, 0.054, 4.493], [2.86, 3.449, 8.859], [5.756, 5.822, 10.324], [9.851, 1.38, 2.844], [4.422, 9.069, 8.595], [3.502, 0.925, 0.487], [3.816, 2.309, 5.383], [7.757, 9.43, 10.369], [8.837, 13.477, 1.132], [6.423, 0.644, 13.836], [11.883, 13.674, 13.635], [5.016, 6.716, 12.388], [5.521, 8.941, 4.82], [13.374, 9.313, 9.589], [6.181, 8.139, 0.371], [12.278, 12.258, 7.318], [14.732, 12.313, 10.246], [7.922, 11.947, 14.367], [11.785, 5.803, 8.587], [13.677, 4.096, 14.828], [11.158, 6.948, 14.299]], "Te": [[8.37, 7.687, 8.649], [3.766, 3.443, 3.087], [9.713, 1.713, 8.808], [2.362, 10.363, 9.332], [10.919, 6.027, 11.935], [1.684, 1.922, 2.079], [14.293, 5.253, 8.522], [8.742, 2.801, 11.651], [13.888, 1.141, 8.451], [8.466, 8.44, 1.551], [10.647, 2.182, 0.501], [12.423, 0.16, 11.504], [9.624, 10.141, 13.964], [7.018, 14.495, 4.547], [2.225, 10.704, 13.145], [4.582, 13.984, 3.372]]}}, "structure_relaxed_by_dft": {"cubic_cell_side_angstrom": 14.674, "positions_angstrom": {"As": [[1.871, 10.325, 1.432], [7.879, 2.858, 2.889], [11.925, 9.547, 4.737], [7.127, 5.344, 5.63], [13.114, 3.595, 3.287], [7.188, 13.61, 8.686], [4.929, 0.8, 12.413], [11.282, 9.309, 11.136], [6.636, 6.545, 13.57], [13.118, 7.388, 13.414], [0.991, 3.487, 13.75], [9.821, 11.638, 2.209]], "Ge": [[12.507, 1.392, 6.129], [14.13, 13.256, 7.916], [11.692, 7.929, 7.683], [0.274, 5.784, 1.255], [4.274, 6.693, 4.446], [6.38, 10.508, 8.965], [12.322, 12.792, 4.805], [4.102, 10.162, 4.222], [2.292, 13.289, 13.998], [3.936, 3.775, 6.76], [4.511, 3.425, 10.368]], "Se": [[4.135, 10.988, 1.963], [7.939, 10.346, 3.074], [2.369, 5.068, 0.346], [1.171, 0.012, 12.372], [10.33, 11.482, 11.356], [13.008, 9.705, 12.775], [7.789, 11.65, 7.417], [6.257, 3.812, 7.332], [13.321, 7.976, 5.939], [8.867, 3.916, 4.858], [11.207, 4.796, 2.307], [3.088, 5.98, 6.395], [3.831, 2.959, 12.605], [13.476, 11.06, 3.654], [8.469, 0.485, 12.425], [8.426, 4.403, 1.03], [4.487, 12.039, 5.582], [5.621, 12.421, 10.142], [6.223, 4.46, 0.082], [1.388, 12.935, 6.558], [11.453, 8.338, 2.714], [2.045, 8.98, 4.636], [12.562, 0.345, 0.388], [11.148, 3.56, 12.139], [1.259, 10.617, 6.914], [5.695, 4.954, 3.702], [14.621, 5.445, 3.559], [12.593, 3.731, 5.625], [6.068, 1.597, 10.372], [5.585, 0.199, 7.286], [1.758, 13.475, 10.459], [2.697, 7.45, 2.842], [10.269, 0.727, 6.385], [0.173, 6.22, 10.565], [10.436, 6.456, 3.783], [9.978, 12.792, 4.326], [0.708, 12.377, 0.834], [9.593, 8.696, 6.821], [3.793, 11.646, 13.149], [10.385, 14.448, 9.957], [1.253, 4.29, 11.424], [14.449, 8.043, 0.672], [13.457, 0.146, 4.314], [2.802, 3.051, 8.733], [5.453, 5.633, 10.217], [9.782, 1.372, 2.829], [4.648, 9.035, 8.139], [3.655, 0.157, 0.571], [3.31, 2.023, 5.313], [7.729, 9.009, 10.298], [8.692, 13.457, 1.096], [6.766, 0.941, 14.009], [11.797, 13.517, 13.364], [4.64, 6.568, 12.212], [5.781, 8.52, 4.686], [12.801, 9.315, 9.269], [5.78, 8.321, 0.31], [12.173, 12.193, 7.1], [14.591, 12.092, 9.977], [7.62, 12.062, 14.124], [11.391, 5.687, 8.488], [13.575, 4.361, 14.614], [10.789, 7.005, 14.182]], "Te": [[7.994, 7.409, 8.351], [3.095, 3.184, 2.955], [9.681, 1.888, 8.658], [2.553, 10.101, 9.073], [10.633, 6.061, 11.822], [1.627, 1.209, 1.856], [13.925, 5.248, 8.407], [8.68, 2.878, 11.521], [14.016, 1.174, 8.251], [8.166, 8.471, 1.373], [10.733, 2.105, 0.504], [12.533, 0.212, 11.322], [9.303, 10.241, 13.683], [7.057, 0.183, 5.235], [2.323, 9.593, 13.634], [5.239, 13.531, 3.618]]}}, "run_times": ["melt and quench on a learned NEP in LAMMPS, and an anneal on PET-MAD-S 1.6, 6 runs (98 to 102 atoms): 1,117 to 1,176 s each on 4 vCPUs (AMD EPYC).", "r²SCAN+rVV10 relaxation in VASP, 6 runs (98 to 102 atoms): 499 to 1,774 s each on 16 vCPUs (AMD EPYC).", "r²SCAN response to a field in VASP, 4 runs (98 to 102 atoms): 2,394 to 2,899 s each on 16 vCPUs (AMD EPYC).", "r²SCAN+rVV10 force constants in VASP, 4 runs (98 to 102 atoms): 573 to 830 s each on 16 vCPUs (AMD EPYC).", "r²SCAN+rVV10 elastic constants in VASP, 6 runs (98 to 102 atoms): 970 to 3,338 s each on 16 vCPUs (AMD EPYC, Intel Xeon).", "HSE06 levels in VASP, 4 runs (98 to 102 atoms): 164 to 298 s each on 16 vCPUs (AMD EPYC).", "r²SCAN optical spectrum in VASP, 4 runs (98 to 102 atoms): 467 to 1,035 s each on 16 vCPUs (AMD EPYC, Intel Xeon)."]}